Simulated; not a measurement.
{"formula": "CH7N9", "space_group": "P2_1/c", "property": "orbital make-up of the electronic states", "method": {"name": "r²SCAN+rVV10, with Löwdin's projections of the states", "program": "our DFT code", "known_error": "In our tests on 61 crystals, our DFT code and VASP agreed within 0.05 eV on a centre and 1 point on a share nine times in ten, but another choice of orbitals often changes a share by 10 to 60% of itself, and typically moves a centre by 0.1 eV, or by 0.3 for an early metal's d and 0.7 for a metal's p."}, "notes": ["Our DFT code projects the states on free atoms' orbitals, made orthogonal by Löwdin's method, and our own script averages over energy, so counts and shares are approximate.", "A shell's centre is the mean energy of the middle 80% of its filled states, over all its element's atoms, and its marks are the means around their 10% and 90% points. Its count includes its share of the bonds, so a formally empty shell has one too.", "Energies are from the valence-band top, and states are counted down to −12 eV. A shell may have gaps between its marks, so its centre is a mean and needn't be a level. Weight in a distant band can pull a mark far out, and the centre too.", "The shares of the highest filled and the lowest empty state are means over any states that are degenerate with them. Those within 0.3 eV can differ, since a flatter band nearby can outweigh that state.", "The rest of the states lies in shells that aren't named, such as most elements' outer s, or in no orbital, as between the atoms.", "The remaining notes are on the crystal's structure and ground state.", "In a crystal of molecules, the gap in r²SCAN+rVV10 was typically 35 to 45% narrower than by G₀W₀ in our tests."], "caution": "Some of these results are doubtful; see the notes after them.", "values": {"filled_shells": {"C 2p": {"electrons_per_atom": 1.8, "centre_eV": -6.0, "lower_mark_eV": -8.8, "upper_mark_eV": -4.2}, "H 1s": {"electrons_per_atom": 0.5, "centre_eV": -7.17, "lower_mark_eV": -9.8, "upper_mark_eV": -3.9}, "N 2p": {"electrons_per_atom": 3.6, "centre_eV": -4.31, "lower_mark_eV": -10.1, "upper_mark_eV": -0.5}}, "shares_within_0.3_eV_of_the_valence_band_top_percent": {"N 2p": 95, "H 1s": 4, "the rest": 2}, "shares_within_0.3_eV_of_the_conduction_band_bottom_percent": {"N 2p": 94, "H 1s": 1, "C 2p": 1, "the rest": 5}, "shares_of_the_highest_filled_state_percent": {"N 2p": 97, "H 1s": 1, "the rest": 1}, "shares_of_the_lowest_empty_state_percent": {"N 2p": 94, "H 1s": 1, "the rest": 5}}, "structure": {"cell": {"a": 8.169, "b": 6.81, "c": 12.659, "beta": 118.65}, "sites": [["C", "4e", 0.0557, 0.0989, 0.3998], ["H", "4e", 0.0238, 0.1833, 0.6435], ["H", "4e", 0.133, 0.6821, 0.6872], ["H", "4e", 0.1899, 0.028, 0.0466], ["H", "4e", 0.2126, 0.5804, 0.2339], ["H", "4e", 0.2109, 0.6505, 0.9682], ["H", "4e", 0.266, 0.0178, 0.9479], ["H", "4e", 0.3148, 0.1566, 0.5376], ["N", "4e", 0.0853, 0.5935, 0.9085], ["N", "4e", 0.1077, 0.6716, 0.1809], ["N", "4e", 0.167, 0.0783, 0.9649], ["N", "4e", 0.1937, 0.2181, 0.473], ["N", "4e", 0.2707, 0.2311, 0.2505], ["N", "4e", 0.3258, 0.047, 0.2665], ["N", "4e", 0.402, 0.1614, 0.8355], ["N", "4e", 0.4615, 0.7198, 0.0954], ["N", "4e", 0.4916, 0.0398, 0.362]], "relaxed_in": "r²SCAN+rVV10", "starting_structure": "a measured one from the Crystallography Open Database"}, "ground_state": {"method": "r²SCAN+rVV10", "program": "our DFT code", "energy_above_hull_meV_per_atom": 202, "magnetic_order": "none"}, "notes_on_the_results": {"notes": ["What a shell has below the lowest energy that is counted, as in the 2s bands of N, O and F, is left out, so its count can be short. That limit may run through a band here, so the marks and centres of N 2p may depend on it.", "The remaining notes are on the crystal's structure and ground state.", "Its volume ends 5% smaller than in the measured structure from which it began. The calculation leaves out thermal and zero-point expansion."]}, "run_times": {"this_property": ["Our DFT code, r²SCAN+rVV10 single point with density of states (68 atoms, 36 k-points, 280-point k-mesh for the density of states): 1.9 min on 16 vCPUs (Intel Xeon)."]}}